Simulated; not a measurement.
{"formula": "CsRbTiF6", "space_group": "P312", "property": "band gap", "method": {"name": "HSE06, without phonons or spin–orbit coupling, but for the values that name the coupling", "program": "dft", "known_error": "We have no test on such crystals, and in our tests on other compounds of early transition metals HSE06 was usually wider than the measured gap, mostly an edge of absorption, by 0.4 to 1.0 eV."}, "values": {"band_gap_eV": 7.23, "gap_type": "direct", "valence_top_at": "Γ", "conduction_bottom_at": "Γ", "least_direct_gap_eV": 7.23, "band_gap_with_spin_orbit_eV": 7.22}, "structure": {"cell": {"a": 6.476, "c": 5.577}, "sites": [["Cs", "1a", 0, 0, 0], ["Rb", "1d", "1/3", "2/3", 0.5], ["Ti", "1f", "2/3", "1/3", 0.5], ["F", "6l", 0.4275, 0.0956, 0.6917]], "relaxed_in": "r²SCAN", "starting_structure": "a calculated one from the Alexandria database"}, "ground_state": {"method": "r²SCAN", "program": "dft", "energy_above_hull_meV_per_atom": 62, "band_gap_eV": 5.58, "magnetic_order": "none"}, "notes_on_the_results": {"notes": ["The gap with spin–orbit coupling is HSE06's, less the 0.01 eV that the coupling takes from the gap in r²SCAN on this structure."]}, "run_times": {"this_property": ["HSE06 single point with band energies (9 atoms, 36 k-points, bands at 3 k-points): 20 s on 16 vCPUs (Intel Xeon).", "r²SCAN+SOC single point with band energies (9 atoms, 4×4×4 k-mesh, with a search for the band edges over many further k-points): 16 s on 16 vCPUs (Intel Xeon).", "Together these used 9.6 vCPU-minutes.", "Of these, the runs added for a study of the band edges with spin–orbit coupling (methods run: r²SCAN+SOC) used 4.3 vCPU-minutes.", "A calculation may also rest on runs that weren't added for it."]}}